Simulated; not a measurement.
{"material": "amorphous SiO₂/largely crystalline HfO₂ with an oxide layer of 75% Ca and 25% P", "family": "dipole layers between amorphous silica and largely crystalline hafnia", "design": {"dopant": "P", "codopant": "Ca", "share": 75}, "added_cations_1e14_per_cm2": {"Ca": 5.44, "P": 1.81}, "method": "Learned potentials made this structure. NEP89 quenched the two films, and PET-MAD relaxed them, and then, with every mass set to 25 u, melted the middle of the stack at 5000 K, held it at 3200 K for 4.5 ps, cooled it to 1400 K in 9 ps and then to 100 K, and relaxed it. r²SCAN at 500 eV (PAW, Γ point, dipole correction) then relaxed it for up to 12 steps, towards 0.12 eV/Å. Atoms tagged 0 stayed where the potentials put them, and those tagged 2 moved as one body. The undoped stacks' and crystalline oxides' values were calculated beforehand in the DFT code, with the same PAW files. A threshold shift is the vacuum step of a blank, which is the same stack with a layer of HfO₂, less this stack's. In trials with P alone, no chain of bonds joined the silica to the hafnia in 3 of 16 cells. The shift of such a cell is that of two separate faces with the oxide between them, and not of a bonded gate stack.", "check_against_measurements": "This method missed its check: for six elements, differences between mean shifts were 0.32 V off, where 0.25 was allowed and predicting no change gives 0.44. That supports a large change's direction, and not its size. The other quantities are unchecked. No measured shift was compared for Ca. No measured shift was compared for P.", "limits": "There is no silicon channel, gate metal or fixed charge, and the layer was put at the interface by hand. The potentials have no explicit long-range electrostatics. PET-MAD's energies favour large dipoles more than r²SCAN's do, so it probably exaggerates differences between layers. The slab's free faces can set its gap. The melt's height is fixed by an assumed volume for each oxide, which the added thickness mostly repeats.", "note": "This is one small glass. Its step scatters from glass to glass by 0.6 to 1.2 V, depending on the layer, so only the mean of many is a prediction. A state's shares are as the DFT code divides it among the atoms, and another division would give other shares.", "zero_of_the_shifts": "The blank only adds HfO₂ to HfO₂, which should shift nothing, yet its vacuum step lies 0.26 ± 0.05 V from that of the stack with no layer, for an unknown cause. So the zero of these shifts is unsure by about that much, and those from the blank were mostly more negative than the measured ones.", "threshold_shift_of_all_cells_V": {"mean": -0.69, "standard_error": 0.088, "cells": 128, "mean_from_the_stack_with_no_layer": -0.425}, "r2SCAN": {"vacuum_step_hafnia_less_silica_eV": -1.51, "slab_gap_eV": 4.159, "highest_filled_state_shares": {"Si": 0.03, "O": 0.93, "Hf": 0.0, "P": 0.0, "Ca": 0.04}, "lowest_empty_state_shares": {"Si": 0.0, "O": 0.39, "Hf": 0.61, "P": 0.0, "Ca": 0.0}, "threshold_shift_V": -0.422, "largest_force_left_eV_per_angstrom": 0.196, "dopants": {"Ca": {"effective_coordination_number": 4.59, "oxygen_bond_angstrom": 2.334, "share_of_its_oxygens_on_Si": 0.55, "share_of_its_oxygens_on_Hf": 0.45}, "P": {"effective_coordination_number": 3.84, "oxygen_bond_angstrom": 1.534, "share_of_its_oxygens_on_Si": 0.38, "share_of_its_oxygens_on_Hf": 0.25}}, "Si_O_Si_bridges": 41, "oxygens_on_one_Si": 14, "O_O_bonds": 0}, "structure_from_the_learned_potentials": {"cell_angstrom": [10.5, 10.5, 29.0], "elements": "Si O O O O Si Si O O O Si O Si O O Si Si O Si Si O O O O O O O Si O O Si O O O O O O O Si O Si Si O O Si O Si O O O O Si O O O O Si O O O Si O O Si O O Si O O Si Si Si O Hf Hf O O O O O O O O Hf O Hf O O O O O Hf O Hf O Hf O O O O O Hf Hf O O Hf Hf O O O O O Hf Hf O O O O Hf Hf O O O O Hf Hf O O O O Hf Hf O O Hf Hf O Hf Hf O O O Hf O P O O O O P Ca O Ca Ca O O O Ca Ca O O Ca O", "tags": "0000010110110111001010101011001011000011011001010110110111100001101001002212221211111122212121211221211122121112221111221221121112222221122122111111111111111111111", "positions_angstrom": [[2.89, 8.423, 5.882], [7.888, 6.806, 6.23], [8.286, 2.009, 7.209], [9.665, 8.575, 5.734], [4.387, 8.602, 5.307], [1.015, 0.149, 12.724], [6.776, 9.222, 8.764], [4.114, 3.441, 9.964], [3.941, 7.384, 11.794], [8.072, 8.752, 7.9], [1.572, 5.718, 15.081], [2.217, 7.892, 9.985], [1.938, 3.24, 6.949], [5.907, 1.89, 10.727], [7.744, 5.834, 14.365], [8.453, 5.779, 10.017], [1.843, 8.073, 8.423], [3.144, 2.26, 6.47], [6.18, 6.274, 14.523], [1.388, 6.0, 6.424], [7.119, 10.351, 9.847], [4.971, 0.527, 5.717], [2.109, 9.132, 15.613], [1.742, 9.541, 5.525], [9.098, 7.037, 10.744], [8.966, 5.626, 8.418], [8.558, 4.604, 11.164], [8.905, 1.46, 12.608], [0.643, 9.047, 7.882], [0.4, 2.81, 6.645], [0.304, 1.567, 10.29], [2.182, 4.626, 6.186], [5.947, 7.495, 13.426], [8.78, 2.752, 13.537], [7.006, 9.18, 5.472], [5.868, 2.868, 6.161], [1.496, 6.551, 7.955], [10.315, 5.756, 6.126], [2.361, 8.465, 14.185], [6.068, 8.044, 9.66], [8.16, 8.385, 6.305], [6.435, 0.386, 11.211], [0.973, 0.288, 11.083], [10.125, 0.452, 6.254], [8.85, 5.644, 6.795], [1.41, 2.748, 10.715], [0.329, 9.528, 6.344], [3.854, 9.035, 13.774], [4.987, 1.571, 8.221], [9.429, 1.826, 11.109], [4.332, 6.244, 9.538], [9.874, 1.693, 7.226], [1.877, 1.167, 13.604], [5.446, 9.732, 11.836], [2.157, 7.042, 5.447], [5.537, 6.589, 16.007], [4.86, 8.419, 12.648], [2.371, 5.256, 10.733], [1.29, 9.079, 13.095], [5.635, 9.435, 7.637], [4.702, 1.822, 6.628], [6.578, 3.609, 8.523], [3.113, 8.473, 7.499], [3.165, 6.694, 10.561], [9.952, 0.397, 13.293], [1.97, 3.516, 8.534], [2.497, 3.764, 10.018], [10.328, 1.296, 8.711], [8.047, 4.34, 6.331], [5.426, 2.674, 9.337], [7.188, 3.207, 7.053], [5.518, 9.542, 6.023], [3.437, 2.139, 21.866], [10.436, 0.668, 23.259], [8.656, 7.428, 18.599], [6.932, 2.138, 21.87], [5.181, 4.626, 23.635], [5.187, 7.067, 23.686], [5.189, 6.05, 19.735], [5.188, 9.875, 23.632], [8.69, 9.079, 20.006], [3.561, 8.56, 18.064], [0.223, 5.047, 14.487], [1.851, 7.415, 18.05], [1.722, 3.519, 20.051], [10.349, 4.751, 19.464], [10.433, 4.666, 21.678], [10.431, 7.39, 21.873], [10.442, 9.917, 21.674], [5.199, 8.733, 19.989], [1.689, 9.872, 23.63], [5.298, 7.282, 18.131], [3.434, 4.667, 21.68], [3.413, 4.857, 19.546], [10.434, 2.141, 21.872], [5.162, 2.222, 18.18], [1.736, 8.751, 19.975], [3.434, 7.387, 21.876], [8.682, 4.626, 23.634], [4.772, 2.499, 16.088], [6.939, 7.386, 21.867], [1.712, 2.27, 18.166], [6.916, 4.803, 19.552], [1.3, 6.609, 16.383], [1.688, 1.814, 23.682], [3.437, 0.668, 23.257], [4.483, 4.482, 16.161], [8.68, 7.07, 23.693], [5.853, 6.463, 7.618], [5.177, 0.755, 19.723], [8.616, 3.633, 19.926], [3.44, 9.912, 21.675], [6.935, 5.92, 23.262], [8.683, 3.256, 22.161], [6.157, 3.987, 17.685], [5.204, 3.459, 19.991], [5.388, 4.837, 14.262], [7.153, 6.206, 18.014], [6.933, 0.67, 23.261], [8.684, 8.506, 22.158], [3.665, 5.984, 17.717], [1.682, 4.622, 23.634], [8.688, 9.879, 23.626], [1.663, 6.022, 19.46], [6.761, 10.011, 19.58], [1.684, 8.503, 22.158], [0.023, 8.631, 18.029], [3.555, 0.875, 17.854], [1.23, 1.406, 16.415], [5.182, 1.819, 23.688], [5.184, 3.258, 22.16], [5.187, 8.504, 22.159], [1.678, 7.064, 23.688], [6.935, 9.916, 21.677], [10.43, 5.918, 23.264], [3.464, 10.079, 19.47], [0.314, 3.612, 17.894], [1.685, 3.256, 22.158], [3.432, 5.918, 23.266], [8.634, 6.228, 20.124], [8.682, 1.819, 23.688], [6.936, 4.664, 21.679], [0.082, 9.978, 19.591], [9.571, 0.881, 18.435], [5.774, 6.604, 9.062], [8.661, 2.546, 16.671], [9.78, 5.968, 17.871], [8.506, 0.063, 16.333], [6.92, 8.686, 18.092], [8.48, 1.201, 17.325], [7.032, 3.91, 12.656], [2.199, 6.851, 14.034], [3.247, 0.749, 15.487], [0.097, 9.95, 15.996], [6.737, 5.774, 9.957], [7.116, 1.15, 18.16], [7.444, 0.753, 12.416], [8.467, 4.772, 16.416], [9.551, 6.046, 12.689], [2.637, 4.519, 15.365], [1.639, 0.755, 19.542], [0.359, 2.745, 14.797], [3.408, 3.472, 18.037]]}, "structure_after_r2SCAN": {"cell_angstrom": [10.5, 10.5, 29.0], "elements": "Si O O O O Si Si O O O Si O Si O O Si Si O Si Si O O O O O O O Si O O Si O O O O O O O Si O Si Si O O Si O Si O O O O Si O O O O Si O O O Si O O Si O O Si O O Si Si Si O Hf Hf O O O O O O O O Hf O Hf O O O O O Hf O Hf O Hf O O O O O Hf Hf O O Hf Hf O O O O O Hf Hf O O O O Hf Hf O O O O Hf Hf O O O O Hf Hf O O Hf Hf O Hf Hf O O O Hf O P O O O O P Ca O Ca Ca O O O Ca Ca O O Ca O", "tags": "0000010110110111001010101011001011000011011001010110110111100001101001002212221211111122212121211221211122121112221111221221121112222221122122111111111111111111111", "positions_angstrom": [[2.89, 8.423, 5.882], [7.888, 6.806, 6.23], [8.286, 2.009, 7.209], [9.665, 8.575, 5.734], [4.387, 8.602, 5.307], [1.149, -0.033, 12.36], [6.776, 9.222, 8.764], [4.12, 3.418, 9.956], [4.041, 7.463, 11.676], [8.072, 8.752, 7.9], [1.722, 5.604, 14.513], [2.227, 7.874, 9.975], [1.938, 3.24, 6.949], [6.014, 1.957, 10.703], [7.97, 6.044, 14.044], [8.496, 5.939, 9.963], [1.843, 8.073, 8.423], [3.144, 2.26, 6.47], [6.382, 6.414, 14.161], [1.388, 6.0, 6.424], [7.143, 10.372, 9.811], [4.971, 0.527, 5.717], [1.804, 8.965, 15.277], [1.742, 9.541, 5.525], [8.982, 7.334, 10.528], [8.966, 5.626, 8.418], [8.87, 4.858, 11.112], [9.025, 1.401, 12.568], [0.643, 9.047, 7.882], [0.4, 2.81, 6.645], [0.342, 1.585, 10.218], [2.182, 4.626, 6.186], [6.156, 7.692, 13.13], [9.048, 2.711, 13.462], [7.006, 9.18, 5.472], [5.868, 2.868, 6.161], [1.496, 6.551, 7.955], [10.315, 5.756, 6.126], [2.361, 8.398, 13.897], [6.07, 8.04, 9.66], [8.16, 8.385, 6.305], [6.506, 0.453, 11.174], [1.006, 0.202, 10.765], [10.125, 0.452, 6.254], [8.85, 5.644, 6.795], [1.444, 2.752, 10.748], [0.329, 9.528, 6.344], [3.875, 9.028, 13.689], [4.987, 1.571, 8.221], [9.497, 1.835, 11.068], [4.364, 6.204, 9.509], [9.874, 1.693, 7.226], [2.188, 0.926, 13.076], [5.393, 9.911, 11.765], [2.157, 7.042, 5.447], [5.552, 6.735, 15.515], [4.925, 8.53, 12.513], [2.415, 5.262, 10.735], [1.369, 8.89, 12.672], [5.635, 9.435, 7.637], [4.702, 1.822, 6.628], [6.578, 3.609, 8.523], [3.113, 8.473, 7.499], [3.216, 6.7, 10.532], [10.154, 0.298, 13.081], [1.97, 3.516, 8.534], [2.524, 3.773, 10.011], [10.328, 1.296, 8.711], [8.047, 4.34, 6.331], [5.443, 2.681, 9.328], [7.188, 3.207, 7.053], [5.518, 9.542, 6.023], [3.302, 2.289, 21.254], [10.302, 0.819, 22.647], [8.512, 7.554, 18.022], [6.798, 2.289, 21.258], [5.047, 4.776, 23.024], [5.053, 7.218, 23.074], [5.049, 6.152, 19.186], [5.054, 10.026, 23.02], [8.552, 9.225, 19.385], [3.366, 8.568, 17.503], [0.371, 5.042, 13.825], [1.572, 7.558, 17.35], [1.563, 3.674, 19.43], [10.262, 4.932, 18.909], [10.299, 4.817, 21.066], [10.296, 7.54, 21.261], [10.307, 10.068, 21.062], [5.053, 8.838, 19.377], [1.554, 10.023, 23.018], [5.168, 7.365, 17.573], [3.299, 4.818, 21.068], [3.314, 4.974, 18.912], [10.3, 2.292, 21.26], [5.028, 2.288, 17.649], [1.544, 8.904, 19.377], [3.3, 7.538, 21.264], [8.548, 4.776, 23.022], [4.793, 2.514, 15.552], [6.804, 7.536, 21.255], [1.573, 2.426, 17.52], [6.805, 4.891, 18.948], [1.306, 6.31, 15.867], [1.554, 1.965, 23.07], [3.303, 0.819, 22.645], [4.605, 4.545, 15.628], [8.546, 7.221, 23.081], [5.922, 6.417, 7.644], [5.02, 0.842, 19.166], [8.525, 3.765, 19.34], [3.306, 10.063, 21.063], [6.8, 6.07, 22.651], [8.548, 3.406, 21.549], [5.95, 4.098, 17.171], [5.068, 3.558, 19.415], [5.657, 4.959, 13.812], [7.028, 6.323, 17.528], [6.799, 0.821, 22.649], [8.55, 8.656, 21.546], [3.711, 5.952, 17.045], [1.548, 4.773, 23.022], [8.554, 10.029, 23.014], [1.616, 6.181, 18.806], [6.612, 10.114, 18.974], [1.549, 8.654, 21.546], [-0.13, 8.833, 17.387], [3.462, 0.901, 17.265], [1.288, 1.669, 15.682], [5.048, 1.97, 23.076], [5.049, 3.409, 21.549], [5.053, 8.654, 21.547], [1.544, 7.215, 23.076], [6.801, 10.066, 21.066], [10.295, 6.069, 22.652], [3.313, 10.136, 18.868], [0.189, 3.802, 17.276], [1.551, 3.407, 21.546], [3.297, 6.068, 22.654], [8.586, 6.358, 19.544], [8.548, 1.969, 23.076], [6.801, 4.814, 21.067], [-0.062, 10.142, 18.984], [9.509, 1.045, 17.7], [5.816, 6.587, 9.082], [8.33, 2.884, 16.314], [9.817, 6.243, 17.331], [8.33, 0.447, 15.61], [6.774, 8.816, 17.471], [8.305, 1.46, 16.73], [7.404, 4.027, 12.532], [2.392, 6.808, 13.635], [3.411, 0.745, 15.025], [-0.036, 10.326, 15.508], [6.781, 5.771, 10.002], [6.997, 1.238, 17.631], [7.558, 0.72, 12.372], [9.318, 4.752, 15.649], [9.706, 6.56, 12.437], [2.767, 4.373, 14.634], [1.499, 0.889, 18.864], [1.042, 2.835, 13.734], [3.282, 3.513, 17.451]]}, "run_times": ["melt and quench of 2 cells with the learned potential PET-MAD, 64 runs (163 atoms): 2,156 to 5,299 s each on 4 vCPUs (AMD EPYC, Intel Xeon).", "r²SCAN relaxation, 128 runs (163 atoms): 114 to 1,486 s each on 16 vCPUs (AMD EPYC, Intel Xeon).", "HSE06 single point, 4 runs (163 atoms): 415 to 686 s each on 16 vCPUs (AMD EPYC, Intel Xeon)."]}